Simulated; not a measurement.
{"formula": "Sr2MnBr6", "space_group": "P2_1/c", "property": "altermagnetism and spin splitting", "method": {"name": "r²SCAN+U+rVV10 (U = 1.7 eV on Mn)", "program": "dft", "known_error": "Its classing of a given order agreed with a second analysis for all 137 antiferromagnets in our tests, and r²SCAN overstated the largest splitting by 40% in the one metal that we set against photoemission (Yang et al., arXiv:2405.12575)."}, "notes": ["These values belong to the calculated collinear order, which may well not be the real one, and another order would have others.", "The remaining notes are on the crystal's structure and ground state.", "In our tests on five chlorides and bromides, the gap in r²SCAN with a U was up to 1.5 eV too narrow.", "r²SCAN+U+rVV10 can choose the wrong magnetic order, or give one to a crystal that really has none."], "caution": "Some of these results are doubtful; see the notes after them.", "structure": {"cell": {"a": 6.834, "b": 7.881, "c": 11.893, "beta": 124.05}, "sites": [["Sr", "4e", 0.2878, 0.1105, 0.7466], ["Mn", "2a", 0, 0, 0], ["Br", "4e", 0.1347, 0.0288, 0.2549], ["Br", "4e", 0.2187, 0.6925, 0.0566], ["Br", "4e", 0.3862, 0.1714, 0.0583]], "relaxed_in": "r²SCAN+U+rVV10 (U = 1.7 eV on Mn)", "starting_structure": "a calculated one from the Alexandria database"}, "values": {"is_altermagnet": true, "largest_spin_moment_within_a_sphere_μB": 4.52, "wave_type": "d", "mean_splitting_in_the_top_1_eV_of_filled_states_eV": 0.012, "mean_splitting_in_the_bottom_1_eV_of_empty_states_eV": 0.008, "largest_splitting_in_those_filled_states_eV": 0.079, "is_clearly_below_other_sorts_of_order": false, "best_other_order_less_best_altermagnet_meV_per_magnetic_atom": 0.2}, "ground_state": {"method": "r²SCAN+U+rVV10", "program": "dft", "energy_above_hull_meV_per_atom": 0, "magnetic_order": "antiferromagnetic"}, "notes_on_the_results": {"notes": ["In the calculated order, spins are parallel out to 6.83 Å, and opposed in all of the Mn–Mn pairs at 7.13 Å and in all at 7.22 Å. The real crystal's pattern can be another.", "It is an altermagnet, of d-wave type. No translation or inversion takes one spin's atoms to the other's, but a twofold screw rotation does. So the two spins' bands are split, with a sign that changes across two surfaces through Γ. Of the orders that were searched, the best that isn't an altermagnet lies within 0.5 meV per Mn of it, which is too close to rank. That compares the best order of each sort on the structure and k-points of the search's rougher runs, and so leaves out what each gains by relaxing. An order that alternates from cell to cell is no altermagnet. For each of the 7 distinct ways to double the cell, the one that is most like this order was also run, with no atom moved from this order's own relaxed structure. The lowest of those, which alternates across the (011) planes, lies within 0.5 meV per Mn of it, which is too close to rank. The energy that is given for the best other order counts the lowest of the doubled cells too.", "The splittings leave out spin–orbit coupling, and are between each band and the same band of the other spin at its k-point. A mean splitting is over a mesh of 251 k-points that is skewed to keep off the planes where symmetry allows no splitting. The largest splitting found in the top 1 eV of the filled states is 0.079 eV, between −1.02 and −0.94 eV from the valence top, at a point near k = (0.27, 0.15, −0.47). Bands are paired in order of energy, which understates a splitting where they cross. Here k is in the reciprocal axes of the conventional cell."]}, "run_times": {"this_property": ["r²SCAN+U+rVV10 single point with band energies (18 atoms, 72 k-points, bands at 125 k-points, spin-polarised): 37 s on 16 vCPUs (AMD EPYC).", "r²SCAN+U+rVV10 single point, 8 runs (spin-polarised): from 17 s to 65 s (both of those: 36 atoms, 24 k-points) on 16 vCPUs, summing to 5.8 min.", "Together these used 1.7 vCPU-hours."]}}